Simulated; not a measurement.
{"formula": "Mo3Se3I", "space_group": "R-3", "property": "electric field gradients and quadrupole couplings", "method": {"name": "r²SCAN", "program": "dft", "known_error": "In our tests on 74 crystals, none a known magnet or with a U, 83 quadrupole couplings lay typically 10% from the measured ones, but small ones can be far off, and in four salts with nearly degenerate d orbitals Fe's Mössbauer splittings were mostly 1.6 to 3 times too large."}, "notes": ["The gradients are for atoms at rest. Vzz is the tensor's principal value of largest size. A coupling is the size of eQVzz/h, for the isotope's tabulated quadrupole moment Q (Stone, IAEA, INDC(NDS)-0833, 2021).", "Spin–orbit coupling is left out, which can move the gradients at and beside I. In our tests it moved some heavy elements' by next to nothing, and Bi's in Bi₂Se₃ by over half.", "The gradients are those of the magnetic state, whose order, uneven filling of the orbitals or slight distortion can give a site a gradient or an asymmetry that the structure's symmetry forbids. Where it makes a site's atoms differ, the largest is given. An NQR line leaves out the hyperfine field of that order, which would split it."], "caution": "Some of these results are doubtful; see the notes after them.", "values": {"sites": {"Mo": {"Vzz_1e21_V_per_m2": 3.02, "asymmetry": 0.36, "isotope": "95Mo", "quadrupole_coupling_size_MHz": 1.6, "highest_NQR_line_MHz": 0.47}, "Se": {"Vzz_1e21_V_per_m2": 6.26, "asymmetry": 0.9}, "I": {"Vzz_1e21_V_per_m2": 21.8, "asymmetry": 0.0, "Vzz_axis": "along c", "isotope": "127I", "quadrupole_coupling_size_MHz": 363, "highest_NQR_line_MHz": 109}}}, "structure": {"cell": {"a": 10.207, "c": 10.859}, "sites": [["Mo", "18f", 0.013, 0.159, 0.401], ["Se", "18f", 0.0279, 0.3898, 0.2635], ["I", "6c", 0, 0, 0.1866]], "relaxed_in": "r²SCAN", "starting_structure": "a calculated one from the Materials Cloud three-dimensional crystals database, as copied in the data set Massive Atomic Diversity"}, "ground_state": {"method": "r²SCAN", "program": "dft", "energy_above_hull_meV_per_atom": 0, "magnetic_order": "ferromagnetic", "kind_of_order_is_decided_in_this_method": false}, "notes_on_the_results": {"notes": ["By Löwdin's projections, I's p orbital along the axis of Vzz holds 1.59 electrons, and the two across it 1.72 each on average. These counts move charge from anions to cations, so they compare only between sites with like neighbours, and to about 0.03 electron. In our tests an imbalance of under 0.2 electron followed the gradient poorly.", "At Mo and Se, a coarser mesh of k-points may change the gradient by up to a quarter, or by 0.04 × 10²¹ V/m² where it is small.", "Where the asymmetry is near 1, Vzz's sign and axis say little.", "The remaining notes are on the crystal's structure and ground state.", "The magnetic order is undecided, since the lowest states are too close to rank with confidence. DFT often gives a metal weak moments that the real one lacks, so this one's may not be real."]}, "run_times": {"this_property": ["r²SCAN single point with electric field gradients, 2 runs (14 atoms, spin-polarised): 42 s (275 k-points) and 81 s (648 k-points) on 16 vCPUs (AMD EPYC).", "r²SCAN single point (14 atoms, 275 k-points, spin-polarised): 53 s on 16 vCPUs (AMD EPYC).", "Together these used 47 vCPU-minutes."]}}